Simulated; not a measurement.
{"formula": "Zn2In2S5", "space_group": "P6_3mc", "property": "Pockels effect", "method": {"name": "r²SCAN perturbation theory for χ⁽²⁾, the Raman tensors and the Born charges, and r²SCAN+rVV10 finite displacements for the vibrations at Γ, in a clamped cell at 0 K and at low optical frequency", "program": "The DFT code, with our own scripts for combining those by Veithen, Gonze and Ghosez's formula", "known_error": "The error of these figures isn't known, since our tests against measurement counted no such run."}, "caution": "Some of these results are doubtful; see the notes after them.", "values": {"largest_r_pm_per_V": null, "largest_n3r_pm_per_V": null, "largest_n3r_over_the_permittivity_along_the_field_pm_per_V": null}, "structure": {"cell": {"a": 3.864, "c": 30.315}, "sites": [["Zn", "2b", "1/3", "2/3", 0], ["Zn", "2b", "1/3", "2/3", 0.2538], ["In", "2a", 0, 0, 0.3763], ["In", "2b", "1/3", "2/3", 0.6433], ["S", "2b", "1/3", "2/3", 0.1096], ["S", "2b", "1/3", "2/3", 0.3273], ["S", "2b", "1/3", "2/3", 0.5207], ["S", "2b", "1/3", "2/3", 0.7255], ["S", "2b", "1/3", "2/3", 0.919]], "relaxed_in": "r²SCAN+rVV10", "starting_structure": "a calculated one from the Materials Project"}, "ground_state": {"method": "r²SCAN+rVV10", "program": "dft", "energy_above_hull_meV_per_atom": 85, "magnetic_order": "none"}, "notes_on_the_results": {"notes": ["This run failed a check, so its figures are only in these notes, as calculated, and aren't given as values. In r²SCAN+rVV10 the least direct gap is only 0.38 eV, under our limit of 0.7 eV, below which a response of third order depends strongly on the gap, and may not be converged.", "The electrons' response keeps r²SCAN's own gap, which is about 0.4 eV on its k-mesh, though a mesh can miss the band edges. The cell is clamped, as above its acoustic resonances, so the part that a piezoelectric strain adds is left out.", "r in pm/V, with its electrons' and its ions' parts in brackets, and x along a and z along c: r₁₃ = +15.7 (+9.60, +6.12), r₅₁ = +10.7 (+8.43, +2.29), r₃₃ = +3.28 (−0.33, +3.61), and symmetry gives the rest.", "The largest coefficient for any polarisation of the light and direction of the field is 15.8 pm/V, for light polarised at θ = 70° from z, at any φ, and a field at θ = 25° and at the light's φ. The clamped permittivity along that field is 12.8.", "Of that coefficient, taken as positive, the electrons give +9.95 pm/V and the ions +5.89. The ions' largest parts come from the vibrations at 308 cm⁻¹ (+2.76 pm/V, with its kinetic energy 85% on S and 12% on In), 195 cm⁻¹ (+2.67 pm/V, with 61% on S and 38% on Zn) and 93 cm⁻¹ (−1.02 pm/V, with 58% on In, 25% on S and 17% on Zn).", "The electrons' refractive index n at low frequency is 2.638 for light polarised across c and 2.814 along it. A field E changes the refractive index n by −n³rE/2.", "The product n³r reaches 301 pm/V, for light polarised at θ = 59° from z, at any φ, and a field at θ = 37° and at the light's φ. There n is 2.681 and r is 15.6 pm/V, of which the electrons give +10.1 pm/V and the ions +5.57. The ions' largest parts come from the vibrations at 308 cm⁻¹ (+2.51 pm/V, with its kinetic energy 85% on S and 12% on In) and 195 cm⁻¹ (+1.91 pm/V, with 61% on S and 38% on Zn).", "The ratio of n³r to the clamped permittivity along the field reaches 23.9 pm/V, for about the same light and field as n³r. That permittivity is 12.6.", "The remaining notes are on the crystal's structure and ground state.", "In r²SCAN+rVV10, a gap as narrow as this crystal's is often half the real one, or less."]}, "run_times": {"this_property": ["r²SCAN DFPT Raman tensors and χ⁽²⁾ with their ground state (18 atoms, 36 k-points, 648-point k-mesh for the density and further k-points of its own for the field's response): 15 min on 16 vCPUs (AMD EPYC).", "r²SCAN+rVV10 finite-difference Γ-point phonons with their ground state (18 atoms, 200 k-points): 3.5 min on 16 vCPUs (AMD EPYC).", "r²SCAN DFPT permittivity and Born charges with their ground state (18 atoms, 200 k-points, further k-points of its own for the field's response): 6 s on one H100 GPU.", "Together these used 5.0 vCPU-hours and 6 s of an H100."]}}